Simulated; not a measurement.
{"formula": "BiCuOSe", "space_group": "P4/nmm", "property": "point defect", "of": {"defect": "Mg on Cu's site"}, "method": {"name": "HSE06 supercell at one k-point, with the atoms held where r²SCAN left them after a search in PBEsol, and corrected for its size", "program": "VASP 6.6.1, with our DFT code for the band gap and the permittivities, and pydefect 0.10.1 for the correction"}, "notes": ["Charges from +1 to −1 were calculated, in a supercell of 64 atoms whose images lie 11.1 Å apart. There, at one mean-value k-point, away from Γ, VASP relaxed ten defect structures with PBEsol, and then, with r²SCAN, the best at each charge that the defect held. A relaxation stops, often at its first step in the second functional, once it is predicted to gain under 4 meV more in the first or 8 meV in the second, and that gain is counted. One that runs out of steps may have up to 50 meV left. The size correction (after Kumagai and Oba) uses a static permittivity of 40 to 136 by axis.", "Only the nearest neighbours are listed, so longer bonds may be left out.", "A shallow level's depth isn't the hybrid's own, since the model takes its mass and permittivity from the study in r²SCAN.", "The remaining notes are on the crystal's structure and ground state.", "The ground state's two gaps alone don't show whether spin–orbit coupling has inverted the bands.", "r²SCAN puts Cu's and Ag's filled d levels too high, so such a compound's gap is typically 0.6 to 1.1 eV too narrow, and can close.", "With spin–orbit coupling a gap in r²SCAN is usually too narrow, unless the bands are inverted, so it needn't be nearer the real one than the gap without."], "caution": "Some of these results are doubtful; see the notes after them.", "values": {"host_band_gap_eV": 1.13, "stable_charges": [1, 0], "transition_levels": [{"charges": "+1/0", "above_valence_band_eV": 1.13, "below_conduction_band_eV": 0.0, "kind": "shallow donor"}]}, "structure": {"origin_choice": 2, "cell": {"a": 3.916, "c": 9.035}, "sites": [["Bi", "2c", 0.25, 0.25, 0.3612], ["Cu", "2a", 0.75, 0.25, 0], ["O", "2b", 0.75, 0.25, 0.5], ["Se", "2c", 0.25, 0.25, 0.8276]], "relaxed_in": "r²SCAN", "starting_structure": "a calculated one from the Materials Project"}, "ground_state": {"method": "r²SCAN", "program": "our DFT code", "energy_above_hull_meV_per_atom": 0, "magnetic_order": "none"}, "notes_on_the_results": {"notes": ["VASP then ran HSE06 on two of the defect's structures and on the perfect cell, with the atoms held. Those are the states that were stable in r²SCAN or might become so, and the hybrid hasn't tested any other charge. The valence-band top is the perfect cell's highest level, moved by r²SCAN's step from its k-point to the true top, and the gap of 1.1 eV is HSE06's by our DFT code. These values leave out spin–orbit coupling, which narrows the ground state's gap by 0.35 eV.", "As the Fermi level rises through the gap, the defect's charge goes from +1 to 0. (+1/0) is shallow: no deeper state of its electron was found, and a hydrogen-like model with a calculated band mass of 0.3 free-electron masses binds it by under 0.01 eV. No negative state was found to be stable in the gap.", "Counting from the valence-band top, the study from r²SCAN's energies, in the same gap, has (+1/0) shallow, under 0.01 eV from the conduction-band bottom by a hydrogen-like model.", "At a charge of +1, it has 4 Se at 2.53 Å and 4 Cu at 2.91 Å, where Cu had 4 Se at 2.50 Å and 4 Cu at 2.77 Å.", "In HSE06 some of the charge is in a band at a charge of 0, so that state is left out.", "At a charge of −1 the extra electrons spread widely from each of the search's usual starting structures that settled in PBEsol, whose conduction band lies too low. So four distorted starting structures were relaxed again at a k-point where that band lies 0.61 eV higher. None gave a settled structure with those electrons localised in the gap. A DX centre isn't ruled out.", "These further numbers aren't settled. A state at a charge of 0 isn't counted, since some of the charge is in a band. If it is counted, then by HSE06's own states, at +1 and 0, (+1/0) lies 0.41 eV inside the conduction band. The energy of so spread an electron depends on the cell. At its one k-point, the perfect crystal's lowest empty level lies 0.58 eV above the conduction-band bottom, and the electron gains up to 0.12 eV by exchange with itself."], "on_the_method": {"known_error": "Twenty donors' levels were 0.13 eV from measured ones on average, but the eight deeper than 0.1 eV were 0.3 off and the worst 1.2."}}, "run_times": {"this_property": ["Our DFT code, r²SCAN single point (8 atoms, 64 k-points): 7 s on 4 vCPUs (Intel Xeon).", "Our DFT code, r²SCAN single point (8 atoms, 256 k-points): 6 s on 4 vCPUs (Intel Xeon).", "Our DFT code, HSE06 single point with band energies (8 atoms, 147 k-points, bands at 6 k-points): 1.7 min on 16 vCPUs (Intel Xeon).", "Our DFT code, r²SCAN single point with band energies (8 atoms, 128 k-points, bands at 4 k-points): 8 s on 4 vCPUs (Intel Xeon).", "Our DFT code, r²SCAN DFPT Γ-point phonons, permittivity and Born charges with their ground state (8 atoms, 256 k-points, 1,014-point k-mesh for the density and further k-points of its own for the field's response): 2.1 min on 4 vCPUs (AMD EPYC 9R45).", "Our DFT code, r²SCAN DFPT Γ-point phonons with their ground state (8 atoms, 1,152 k-points): 6 s on one H100 GPU.", "pydefect, finite-size charge corrections, 10 runs: 2 to 4 s each on 4 vCPUs (AMD EPYC), summing to 30 s.", "Its runs, timed or not, include those on the perfect crystal, and the semilocal search for the defect's structures."]}}